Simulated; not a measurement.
{"step": "SiF* + H* → HF* + Si*", "face": "Mo₅Si₃(110)", "about": "Part of a network of reactions for the thermal atomic layer deposition of Mo5Si3 on itself. The slab was cut from the crystal at rev-vdW-DF2's lattice (a = 9.661, c = 4.905 Å), and is 6.8 Å thick, with its lowest 39% of atoms held and Si outermost. In rev-vdW-DF2 it had the lowest surface energy of 18 endings of 3 low-index faces that aren't polar, each in its smallest cell, at chemical potentials midway between those of the film's equilibria with its two neighbouring solids. In rev-vdW-DF2's tests of this slab with Cl, CO and an adatom, a finer k-mesh than the energies' moved an energy of adsorption by up to 0.01 eV (0.7%), a wider cell (where the site was the same) by 0.010 eV (0.5%), and more held layers by 0.11 eV (5.8%), where the percentages are of those energies' mean size.", "method": "Plane-wave PAW DFT in our DFT code. rev-vdW-DF2 made the structures and vibrations, from starts that learned potentials proposed, and r²SCAN+rVV10, optB88-vdW and RPBE are single points on those structures. optB88-vdW is close kin to rev-vdW-DF2, so their agreement shows little, and RPBE has no dispersion, so it binds large fragments too weakly. A star marks what is adsorbed. Each fragment is alone in its cell on a clean face, where a film that grows is crowded and rough. Energies are electronic, with no zero-point energy unless they say so. The slab is Mo30Si24, with its lowest 21 atoms held, in a cell of 1.01 nm² by 22.5 Å, with a dipole correction. Its k-mesh is 2×2 shifted for structures and 3×3 for energies, which are extrapolated from a Gaussian smearing of 0.2 eV. Each energy had a search for lower electronic states. rev-vdW-DF2's also tested for a magnet, and the other methods have spin only where it found one. Wavenumbers are with the slab held still, so by the reduced mass the stretch of a bond to one of its atoms is too low, by up to about half where that atom is much the lighter. Reactants and products are each at their lowest found, and apart, from runs that aren't among those timed here. Atoms count as bonded within 1.22 times the sum of their covalent radii plus 0.1 Å, and hollows of different stacking aren't told apart.", "search": "The learned potential PET-MAD began 18 scans and 40 guesses with the bonds half made, and refined the lowest, which it also tried at 24 other places. Another learned potential climbed from 32 copies of the lowest tops. DFT tried 4 of the lowest paths, and a lower one may exist. Moves between sites and conformers are taken to be faster than the step. One calculator jumped between all these structures, which is the likely cause of any warning on its trajectory's energy.", "known_errors": ["Against 15 barriers of small molecules on Ru, Rh, Ir and NiAl, derived from measurements (three are those of functionals that match molecular beams, one of them RPBE), the mean absolute error was 0.41 eV (46% of the mean size) in rev-vdW-DF2, 0.50 (55%) in r²SCAN+rVV10, 0.35 (39%) in optB88-vdW and 0.16 (18%) in RPBE. On average rev-vdW-DF2 put the 7 from the gas 0.56 eV (77%) too low, the 5 splittings on the surface 0.29 eV (31%) too low and the 3 recombinations 0.28 eV (22%) too high. In rev-vdW-DF2, 29 differences between them of over 0.2 eV (0.87 on average) were 58% off, and 86% had the right sign. So rev-vdW-DF2 missed our pass mark (0.2 eV and 25%, with differences under 50% off and 85% right in sign). RPBE met it. Trends between faces are barely tested. No measured case had a halogen, a precursor or a large ligand, or was on Mo or a silicide.", "A random 162 steps were searched again on PET-MAD alone, about three times as hard and from another seed. In rev-vdW-DF2 its top was over 0.1 eV lower (about 14% of a typical barrier) in 24, and that much higher in 11. Only 10 of the lower ones were converged saddles that lead to the products, and those were at most 0.5 eV lower.", "As a test of the program alone, VASP made r²SCAN+rVV10 single points on the same structures for 1099 steps of smaller fragments without spin. Its barriers differed from our DFT code's by a mean 0.004 eV (0.6% of their mean size), and by at most 0.03."], "outcome": "The top is a saddle that was converged on DFT's forces, with a negative curvature along its mode. DFT relaxations from its two sides gave the structures before and after it. Those could stop at 0.05 eV/Å, so either may be a shelf and no true minimum.", "top_above_the_reactants_eV": {"rev-vdW-DF2": 2.47, "r²SCAN+rVV10": 2.73, "optB88-vdW": 2.53, "RPBE": 2.56, "range": "0.26 eV, 10% of their mean size (0.26 eV without RPBE)"}, "reaction_energy_eV": {"rev-vdW-DF2": 1.98, "r²SCAN+rVV10": 2.14, "optB88-vdW": 2.07, "RPBE": 1.75, "range": "0.39 eV, 20% of their mean size (0.16 eV without RPBE)", "signs": "agree"}, "rates": {"about": "By transition-state theory, at kT/h over the highest in free energy of the top and the two sides, with no tunnelling, diffusion or count of equivalent paths. Where two fragments meet, a constant is per site, and is to be multiplied by both coverages. The adsorbate's atoms vibrate harmonically on a rigid slab, with imaginary modes and those under 50 cm⁻¹ raised to that, which understates the entropy of what is loosely bound.", "°C": [200, 300, 400], "forward": {"rev-vdW-DF2_zero_point_change_to_the_top_eV": -0.11, "rev-vdW-DF2_prefactor_over_the_top_at_300_°C_per_s": "8.6e+12", "log10_rate_constant_per_s": {"rev-vdW-DF2": [-12.3, -7.8, -4.7], "r²SCAN+rVV10": [-15.1, -10.1, -6.6], "optB88-vdW": [-12.9, -8.3, -5.1], "RPBE": [-13.3, -8.6, -5.3], "range": [2.8, 2.3, 1.9], "range_without_RPBE": [2.8, 2.3, 1.9]}}, "backward": {"rev-vdW-DF2_zero_point_change_to_the_top_eV": -0.13, "rev-vdW-DF2_prefactor_over_the_top_at_300_°C_per_s": "3.0e+11", "log10_rate_constant_per_s": {"rev-vdW-DF2": [7.6, 8.3, 8.7], "r²SCAN+rVV10": [6.5, 7.4, 8.0], "optB88-vdW": [7.9, 8.5, 8.9], "RPBE": [4.2, 5.5, 6.3], "range": [3.7, 3.0, 2.6], "range_without_RPBE": [1.4, 1.1, 0.9]}}}, "in_rev-vdW-DF2": {"apart": {"SiF*": "Si to 2 Mo and 1 Si", "H*": "H to 2 Mo", "HF*": "no bond to the slab", "Si*": "Si to 3 Mo and 3 Si"}, "along_the_path": {"before": {"eV_against_the_top_on_the_structures_mesh": -2.45, "parting_F1–Si2_Å": 1.61, "forming_F1–H3_Å": 4.29, "bonded": "Si to 2 Mo and 1 Si; H to 2 Mo"}, "top": {"eV_against_the_top_on_the_structures_mesh": 0.0, "parting_F1–Si2_Å": 1.97, "forming_F1–H3_Å": 1.18, "bonded": "Si to 2 Mo and 1 Si"}, "after": {"eV_against_the_top_on_the_structures_mesh": -0.39, "parting_F1–Si2_Å": 3.11, "forming_F1–H3_Å": 0.95, "bonded": "Si to 2 Mo"}}, "at_the_top": {"bonds_to_the_slab_Å": {"Si2–Mo(s)": [2.47, 2.47], "Si2–Si(s)": [2.69]}, "own_bonds_Å": {"F1–Si2": 1.97, "F1–H3": 1.18}, "bader_charge_e": -0.1, "bader_charges_e": {"F1": -0.76, "Si2": 0.36, "H3": 0.31}, "work_function_eV": {"clean": 4.92, "with_it": 4.9}, "d_band_centre_of_the_bonded_atoms_when_clean_eV": -0.32, "largest_move_of_a_slab_atom_Å": 0.18, "wavenumbers_cm-1": "983i 94 99 186 257 267 503 629 814", "structure_Å": "F1 0.00 0.00 1.69; Si2 1.36 -1.26 1.01; H3 -0.56 0.52 0.80; Si(s) 0.09 -0.08 -1.06; Mo(s) 2.84 -0.66 -0.87; Mo(s) 0.87 -2.78 -0.87"}}, "run_times": ["a search for a fragment's poses with the learned potential PET-MAD (56 atoms): 138 s on 16 vCPUs (Intel Xeon).", "a search for a step's saddles with the learned potential PET-MAD (57 atoms): 1,350 s on 16 vCPUs (AMD EPYC).", "rev-vdW-DF2 search for a saddle and its ends in our DFT code, with the learned potential PET-MAD choosing the steps, 2 runs (57 atoms): 449 to 945 s each on 16 vCPUs (Intel Xeon).", "rev-vdW-DF2 relaxation of a slab in our DFT code (54 atoms): 20 s on 16 vCPUs (AMD EPYC).", "rev-vdW-DF2 single point on a slab in our DFT code, with a search for lower electronic states, 3 runs (54 to 57 atoms): 14 to 607 s each on 16 vCPUs (AMD EPYC, Intel Xeon).", "r²SCAN+rVV10 single point on a slab in our DFT code, with a search for lower electronic states, 2 runs (54 to 57 atoms): 59 to 105 s each on 16 vCPUs (AMD EPYC, Intel Xeon).", "optB88-vdW single point on a slab in our DFT code, with a search for lower electronic states, 2 runs (54 to 57 atoms): 19 to 32 s each on 16 vCPUs (AMD EPYC, Intel Xeon).", "RPBE single point on a slab in our DFT code, with a search for lower electronic states, 2 runs (54 to 57 atoms): 16 to 40 s each on 16 vCPUs (AMD EPYC, Intel Xeon).", "searches for saddles and their ends with a learned potential, and not DFT (57 atoms): 18 s on one shared H100.", "rev-vdW-DF2 force constants of an adsorbate by finite differences in our DFT code (57 atoms): 133 s on 16 vCPUs (AMD EPYC)."]}